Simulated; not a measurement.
{"title": "First ligand exchange, on hydroxylated hexagonal La₂O₃(0001), with 10.0 OH per nm²: MoO₂Cl₂ binds at O–H and loses Cl as HCl", "sort": "first ligand exchange", "process": "Steps of this sort occur in a precursor's half-cycle of atomic layer deposition. These molecules and this surface are one of many combinations that were calculated for comparison, and need not be a working process.", "equation": "O–H* + MoO₂Cl₂ → O–MoO₂Cl* + HCl", "notation": "A star marks what is bound to the surface.", "surface": "hydroxylated hexagonal La₂O₃(0001), with 10.0 OH per nm²", "molecules": ["MoO₂Cl₂, dichlorodioxomolybdenum", "HCl, hydrogen chloride"], "series": [{"series": "on several surfaces: MoO₂Cl₂ binds at X–H and loses Cl as HCl", "what_changes": "the surface", "here": "hydroxylated hexagonal La₂O₃(0001), with 10.0 OH per nm²"}], "method": {"slab": "The slab was cut from the bulk crystal, with 2 layers of five planes, of which the lowest is held. Water was split on it, at places that were sought with the learned potential PET-MAD and ranked in r²SCAN+rVV10. Its top layer is an oxyhydroxide, with one OH in twelve buried. Its back is bare and relaxed. The cell has r²SCAN+rVV10's own lattice constants. The ending has many forms. This is the lowest that a search found in this cell, and an adsorbate may bring about a lower one. For this record DFT relaxed all but the 45 held atoms of the slab's 108 (La₃₆H₁₂O₆₀), in a periodic cell of 11.79 by 11.79 Å at 120° (1.20 nm²) that is 27.5 Å high.", "dft": "Plane-wave PAW DFT in our DFT code, with a cutoff of 540 eV (around which the plane waves fade out), the Γ point alone, Gaussian smearing of 0.01 eV and a dipole correction. Each gas is one molecule in a box, at the same cutoff. Structures were converged on r²SCAN+rVV10's own forces, to 0.03 eV/Å unless a doubt says otherwise, by our optimiser, in which a learned potential only chooses the next point. Each energy is then a single point with a search for lower electronic states, magnetic ones included. The values in HSE06-D3(BJ), rev-vdW-DF2, RPBE and ωB97M-V are such single points on r²SCAN+rVV10's structures, and not those methods' own minima or saddles. RPBE has no dispersion term, so can put a state that dispersion binds, as it does a large adsorbed molecule, far too high.", "search": "Paths were searched with the potential PET-MAD (PET-MAD-S 1.6, learned from r²SCAN without spin), with D3(BJ) added. From 32 choices of reacting atoms it relaxed 200 poses with the bonds half made, tried to climb from 36 of them to saddles, and drove the bonds from 20 other starts, and found 10 paths, repeats included. The choices were of these sorts: at an OH bonded to two La, with that group's own hydrogen; at an OH bonded to three La, with that group's own hydrogen; at an OH bonded to three La, with the proton of a neighbour, an OH bonded to two La; at an OH bonded to two La, with the proton of a neighbour, an OH bonded to three La; at an OH bonded to three La, with that group's own hydrogen, from a start that also touches an OH bonded to three La. A second learned potential made 181 further searches for saddles and relaxed 200 poses of the adsorbed gas. 5 of the lowest paths were then tried in DFT. The record gives one that runs downhill from the gas if there is one, and otherwise the lowest, preferring those without side reactions. Each saddle has a negative curvature in DFT, and was followed down on both sides. A lower path, or another reaction altogether, may exist. Any barrier between the gas and the path's start wasn't searched for in DFT.", "zero_point_terms": "They are harmonic, from the vibrations of 15 atoms at and around the reacting bonds, with all the others held. Each is for r²SCAN+rVV10's own states, and needn't suit a method whose value is between others.", "warnings": "The optimiser's points go through the program's interface for dynamics, which can warn of a trajectory's energy whenever the search jumps to an unrelated structure. A real change of electronic state at a given structure shows against its single point, and is then listed as a doubt."}, "known_errors": ["This sort of step missed our check against measurements. Against 4 measured apparent activation energies, of silanes with silica's OH and of water with Al–CH₃, with zero-point terms added, r²SCAN+rVV10 was off by 0.27 eV on average (31% of their mean size), and too low in 2. On the same structures the error was 0.26 eV (30%) in HSE06-D3(BJ), 0.28 eV (33%) in rev-vdW-DF2, 0.48 eV (56%) in RPBE. Of 5 differences over 0.3 eV between those cases, r²SCAN+rVV10 had the right sign in 3, and was off by 0.45 eV (55%) on average. One reference was measured in supercritical CO₂, and one is our slope through two measured rates. No barrier of a metal precursor, or on a nitride, was checked. As a rough test of energies, one molecule's ligand exchanges in r²SCAN+rVV10 released this share of a whole cycle's measured heat, which includes the film's condensation: 72% for Al₂O₃.", "In 97 random steps of this kind, searched with one potential, a second search with twice the tries found a path more than 0.1 eV lower, or one with no barrier, in 16, where barriers averaged 0.9 eV. Three slower ones hadn't ended, and neither search can find a mechanism that wasn't among its routes.", "On our structures, mostly of non-metals, VASP's single points repeated 133 of r²SCAN+rVV10's barriers to 0.008 eV on average (1% of their mean size), and 159 reaction energies to 0.012 eV (1%). A finer k-mesh moved such values by under 0.01 eV on average (under 1%), and by 0.17 eV at most.", "Energies are electronic ones, extrapolated to no smearing, with no zero-point, thermal or entropy terms and no spin–orbit coupling. They hold for this slab and coverage, and the slab's size wasn't varied for this case."], "doubts": ["Some of these results are doubtful; see the notes after them."], "reacting_bonds": {"site_and_mechanism": "at an OH bonded to three La, with the proton of a neighbour, an OH bonded to two La", "bonds_to_form": ["H104–Cl112", "Mo109–O93"], "bonds_to_break": ["O101–H104"], "pairs_that_the_search_drew_together": ["H96–O101"], "bonds_free_to_break_or_stay": ["Mo109–Cl112", "O93–H96"]}, "outcome": "One saddle was found on the path. The path's largest rise is from the path's start to the products apart.", "values": [{"quantity": "barrier, for a later part of the step", "definition": "The energy of the saddle less that of the path's start.", "eV": null}, {"quantity": "saddle's energy from the gas, for a later part of the step", "definition": "The energy of the saddle less that of the reactants apart. It's negative where the saddle lies below the gas's level.", "eV": null}, {"quantity": "reverse barrier, for a part of the step", "definition": "The energy of the saddle less that of intermediate 1. In rev-vdW-DF2 and RPBE, another of the path's saddles or minima gives a larger value, which is the one given.", "eV": {"r²SCAN+rVV10": 0.07, "HSE06-D3(BJ)": 0.03, "rev-vdW-DF2": 0.03, "RPBE": 0.02, "ωB97M-V": 0.09}, "agreement": "The slab's 4 methods with dispersion span 0.06 eV.", "zero_point_term_to_add_eV": {"r²SCAN+rVV10": -0.02}}, {"quantity": "largest rise", "definition": "Each method's own largest rise from one state to a later one, between the reactants and the products, among the states that it calculated. In r²SCAN+rVV10 it's from the path's start to the products apart.", "eV": {"r²SCAN+rVV10": 1.75, "HSE06-D3(BJ)": 1.83, "rev-vdW-DF2": 1.57, "RPBE": 1.17, "ωB97M-V": 1.67}, "agreement": "The slab's 4 methods with dispersion span 0.26 eV, or 15% of r²SCAN+rVV10's value.", "zero_point_term_to_add_eV": {"r²SCAN+rVV10": -0.18}}, {"quantity": "adsorption energy", "definition": "The energy of the adsorbed complex less that of the reactants apart. It's negative where the gas binds. The value includes a change of the surface's own, in which O65–La75, La74–O88, La76–O88 and O92–H95 parted. Only places near the reacting sites were searched.", "eV": {"r²SCAN+rVV10": -2.82, "HSE06-D3(BJ)": -3.17, "rev-vdW-DF2": -2.48, "RPBE": -1.17, "ωB97M-V": -2.8}, "agreement": "The slab's 4 methods with dispersion agree on the sign, and span 0.69 eV, or 24% of r²SCAN+rVV10's value. RPBE, without dispersion, has the same sign as r²SCAN+rVV10.", "zero_point_term_to_add_eV": {"r²SCAN+rVV10": 0.07}}, {"quantity": "reaction energy", "definition": "The energy of the products apart less that of the reactants apart. It's negative where the step releases energy. The surface after was relaxed from this path's end, and may not be in its lowest form.", "eV": {"r²SCAN+rVV10": -1.41, "HSE06-D3(BJ)": -1.64, "rev-vdW-DF2": -1.26, "RPBE": -0.69, "ωB97M-V": -1.42}, "agreement": "The slab's 4 methods with dispersion agree on the sign, and span 0.38 eV, or 27% of r²SCAN+rVV10's value. RPBE, without dispersion, has the same sign as r²SCAN+rVV10.", "zero_point_term_to_add_eV": {"r²SCAN+rVV10": -0.11}}, {"quantity": "reaction energy to the lowest product found", "definition": "The same equation's energy, to the lowest product of a separate search over sites and conformers, which a learned potential proposed and DFT relaxed. No path to that product was calculated. This case's series take this value. Its route or site, before it relaxed: at an OH bonded to three La, with that group's own hydrogen, from a start that also touches an OH bonded to three La. In it O89 is bonded to Mo109, La77, La75 and La80; O92 is bonded to H95, La73, La80 and La77; Mo109 is bonded to O111, O110, O89, O86 and Cl113. It's the lower of the two in r²SCAN+rVV10, but in RPBE the product of the plain reaction energy lies lower.", "eV": {"r²SCAN+rVV10": -1.69, "HSE06-D3(BJ)": -1.82, "rev-vdW-DF2": -1.46, "RPBE": -0.52, "ωB97M-V": -1.66}, "agreement": "The slab's 4 methods with dispersion agree on the sign, and span 0.36 eV, or 21% of r²SCAN+rVV10's value. RPBE, without dispersion, has the same sign as r²SCAN+rVV10."}, {"quantity": "reaction energy before anything leaves", "definition": "The energy of the path's end less that of the reactants apart.", "eV": {"r²SCAN+rVV10": -1.71, "HSE06-D3(BJ)": -2.01, "rev-vdW-DF2": -1.54, "RPBE": -0.76, "ωB97M-V": -1.7}, "agreement": "The slab's 4 methods with dispersion agree on the sign, and span 0.47 eV, or 27% of r²SCAN+rVV10's value. RPBE, without dispersion, has the same sign as r²SCAN+rVV10.", "zero_point_term_to_add_eV": {"r²SCAN+rVV10": -0.08}}, {"quantity": "desorption energy of what leaves", "definition": "The energy of the products apart less that of the path's end. It includes the surface's relaxation afterwards, and no barrier to it was searched for.", "eV": {"r²SCAN+rVV10": 0.3, "HSE06-D3(BJ)": 0.37, "rev-vdW-DF2": 0.29, "RPBE": 0.08, "ωB97M-V": 0.29}, "agreement": "The slab's 4 methods with dispersion agree on the sign, and span 0.08 eV, or 27% of r²SCAN+rVV10's value. RPBE, without dispersion, has the same sign as r²SCAN+rVV10.", "zero_point_term_to_add_eV": {"r²SCAN+rVV10": -0.03}}], "notes": ["Where two minima follow each other on the path, the saddle between them wasn't located. They can differ in conformation or in bonding.", "No rate is given, since the barrier or the vibrations that were calculated don't support one."], "states": {"about": "All of these are r²SCAN+rVV10's, unless a key names another method. An atom's number is its place in the cell, and a bonded neighbour is any atom within about 1.3 times the sum of the covalent radii, which at a saddle can be a mere contact. Energies count from the surface before the step, with any arriving gas far away. An imaginary wavenumber is from DFT's curvature along a direction that the optimiser's model gave, so its size is a lower limit. Stiff vibrations are the harmonic ones above 1300 cm⁻¹, of the atoms around the reacting bonds alone. A slab's gap and edges are those of the whole thin slab at its k-points, surface states and underside included, so they aren't the material's own. Where a molecule has no bound empty level, its LUMO is a state of its box. The dipole is the whole cell's, and is positive where its positive end is on top.", "in_order": [{"state": "the surface before the step", "is": "a minimum", "lengths_Å": {"O101–H104": 0.96, "H96–O101": 2.12, "O93–H96": 0.97}, "stiff_vibrations_per_cm": [3708, 3827, 3836], "bonded_neighbours_Å": {"O93": "H96 0.97, La74 2.48, La78 2.57", "H96": "O93 0.97", "O101": "H104 0.96, La80 2.48, La78 2.50", "H104": "O101 0.96"}, "bader_charges_e": {"O93": -1.32, "H96": 0.56, "O101": -1.28, "H104": 0.53}, "gap_eV": {"r²SCAN+rVV10": 3.76, "HSE06-D3(BJ)": 4.39}, "band_edges_from_the_vacuum_eV": {"r²SCAN+rVV10": {"highest_filled": -4.61, "lowest_empty": -0.85}, "HSE06-D3(BJ)": {"highest_filled": -5.22, "lowest_empty": -0.83}}, "dipole_e_Å": 0.69}, {"state": "the arriving gas", "is": "a molecule of MoO₂Cl₂", "lengths_Å": {"Mo109–Cl112": 2.25}, "bonded_neighbours_Å": {"Mo109": "O110 1.68, O111 1.68, Cl113 2.25, Cl112 2.25", "Cl112": "Mo109 2.25"}, "bader_charges_e": {"Mo109": 2.46, "Cl112": -0.48}, "homo_lumo_gap_eV": {"r²SCAN+rVV10": 4.18, "HSE06-D3(BJ)": 5.28}}, {"state": "the adsorbed complex", "is": "a minimum off the path, the lowest that was found with the gas whole, which may lie at another site", "energy_eV": -2.82, "lengths_Å": {"Mo109–Cl112": 2.36, "Mo109–O92": 1.84, "Cl113–La73": 3.07}, "stiff_vibrations_per_cm": [3786, 3820, 3840], "bonded_neighbours_Å": {"La73": "O83 2.35, O67 2.40, O85 2.46, O92 2.52, O90 2.59, O102 2.59, H106 2.66, Cl113 3.07", "O92": "Mo109 1.84, La73 2.52, La80 2.65, La77 2.98", "Mo109": "O111 1.70, O110 1.72, O92 1.84, Cl112 2.36, Cl113 2.62", "Cl112": "Mo109 2.36", "Cl113": "Mo109 2.62, La73 3.07, La79 3.32"}, "bader_charges_e": {"La73": 2.15, "O92": -1.18, "Mo109": 2.58, "Cl112": -0.61, "Cl113": -0.71, "sum over the atoms from the gas": -0.49}, "gap_eV": {"r²SCAN+rVV10": 2.37, "HSE06-D3(BJ)": 3.4}, "dipole_e_Å": -0.39, "other_bonds_since_the_reactants": "La73–Cl113, La75–O101, La79–Cl113, O88–H95 and O92–Mo109 formed, and O65–La75, La74–O88, La76–O88 and O92–H95 parted"}, {"state": "the path's start", "is": "a minimum", "energy_eV": -3.16, "lengths_Å": {"H104–Cl112": 1.98, "Mo109–O93": 1.77, "O101–H104": 1.0, "H96–O101": 0.97, "Mo109–Cl112": 5.98, "O93–H96": 2.0}, "stiff_vibrations_per_cm": [1559, 3044, 3718, 3842], "bonded_neighbours_Å": {"O93": "Mo109 1.77, La74 2.66, La78 2.77", "H96": "O101 0.97", "O101": "H96 0.97, H104 1.00, La80 2.63, La78 2.79", "H104": "O101 1.00", "Mo109": "O111 1.71, O110 1.72, O93 1.77, Cl113 2.27", "Cl112": "La75 3.11"}, "bader_charges_e": {"O93": -1.08, "H96": 0.61, "O101": -1.27, "H104": 0.62, "Mo109": 2.57, "Cl112": -0.77, "sum over the atoms from the gas": -0.56}, "gap_eV": {"r²SCAN+rVV10": 2.15, "HSE06-D3(BJ)": 3.09}, "dipole_e_Å": -0.15, "other_bonds_since_the_reactants": "La75–Cl112 and La81–O110 formed"}, {"state": "the saddle", "is": "a saddle", "energy_eV": -1.68, "lengths_Å": {"H104–Cl112": 1.29, "Mo109–O93": 1.76, "O101–H104": 3.07, "H96–O101": 0.96, "Mo109–Cl112": 4.92, "O93–H96": 2.28}, "angles_deg": {"O101–H104–Cl112": 118, "Mo109–Cl112–H104": 29, "Cl112–Mo109–O93": 82, "H96–O93–Mo109": 108}, "imaginary_wavenumber_per_cm": 144, "stiff_vibrations_per_cm": [2829, 3800, 3836], "bonded_neighbours_Å": {"O93": "Mo109 1.76, La74 2.65, La78 2.70", "H96": "O101 0.96", "O101": "H96 0.96, La80 2.49, La78 2.53", "H104": "Cl112 1.29", "Mo109": "O111 1.71, O110 1.72, O93 1.76, Cl113 2.30", "Cl112": "H104 1.29"}, "bader_charges_e": {"O93": -1.05, "H96": 0.54, "O101": -1.3, "H104": 0.33, "Mo109": 2.56, "Cl112": -0.34}, "gap_eV": {"r²SCAN+rVV10": 2.1, "HSE06-D3(BJ)": 3.05}, "dipole_e_Å": 0.15}, {"state": "intermediate 1", "is": "a minimum", "energy_eV": -1.75, "lengths_Å": {"H104–Cl112": 1.29, "Mo109–O93": 1.75, "O101–H104": 4.66, "H96–O101": 0.96, "Mo109–Cl112": 4.73, "O93–H96": 2.45}, "stiff_vibrations_per_cm": [2803, 3821, 3832], "bonded_neighbours_Å": {"O93": "Mo109 1.75, La74 2.67, La78 2.69", "H96": "O101 0.96", "O101": "H96 0.96, La80 2.48, La78 2.54", "H104": "Cl112 1.29", "Mo109": "O111 1.71, O110 1.73, O93 1.75, Cl113 2.30", "Cl112": "H104 1.29"}, "bader_charges_e": {"O93": -1.04, "H96": 0.54, "O101": -1.3, "H104": 0.32, "Mo109": 2.57, "Cl112": -0.33}, "gap_eV": {"r²SCAN+rVV10": 2.02, "HSE06-D3(BJ)": 2.96}, "dipole_e_Å": 0.28, "other_bonds_since_the_reactants": "La81–O110 formed"}, {"state": "the path's end", "is": "a minimum", "energy_eV": -1.71, "lengths_Å": {"H104–Cl112": 1.3, "Mo109–O93": 1.75, "O101–H104": 3.85, "H96–O101": 0.96, "Mo109–Cl112": 4.64, "O93–H96": 2.53}, "stiff_vibrations_per_cm": [2728, 3817, 3833], "bonded_neighbours_Å": {"O93": "Mo109 1.75, La74 2.68, La78 2.68", "H96": "O101 0.96", "O101": "H96 0.96, La80 2.49, La78 2.54, La75 3.00", "H104": "Cl112 1.30", "Mo109": "O111 1.71, O110 1.72, O93 1.75, Cl113 2.31", "Cl112": "H104 1.30"}, "bader_charges_e": {"O93": -1.04, "H96": 0.54, "O101": -1.3, "H104": 0.33, "Mo109": 2.57, "Cl112": -0.35}, "gap_eV": {"r²SCAN+rVV10": 2.04, "HSE06-D3(BJ)": 2.99}, "dipole_e_Å": 0.22, "other_bonds_since_the_reactants": "La75–O101 formed"}, {"state": "the surface after the step", "is": "a minimum", "lengths_Å": {"Mo109–O93": 1.76, "H96–O101": 0.96, "O93–H96": 2.48}, "stiff_vibrations_per_cm": [3814, 3836], "bonded_neighbours_Å": {"O93": "Mo109 1.76, La74 2.66, La78 2.67", "H96": "O101 0.96", "O101": "H96 0.96, La80 2.49, La78 2.55, La75 3.04", "Mo109": "O111 1.71, O110 1.72, O93 1.76, Cl113 2.28"}, "bader_charges_e": {"O93": -1.05, "H96": 0.54, "O101": -1.3, "Mo109": 2.57}, "gap_eV": {"r²SCAN+rVV10": 2.17, "HSE06-D3(BJ)": 3.11}, "band_edges_from_the_vacuum_eV": {"r²SCAN+rVV10": {"highest_filled": -5.33, "lowest_empty": -3.16}, "HSE06-D3(BJ)": {"highest_filled": -5.93, "lowest_empty": -2.82}}, "dipole_e_Å": 0.2, "other_bonds_since_the_reactants": "La75–O101 formed"}, {"state": "the leaving gas", "is": "a molecule of HCl", "lengths_Å": {"H104–Cl112": 1.28}, "stiff_vibrations_per_cm": [2970], "bonded_neighbours_Å": {"H104": "Cl112 1.28", "Cl112": "H104 1.28"}, "bader_charges_e": {"H104": 0.29, "Cl112": -0.29}, "homo_lumo_gap_eV": {"r²SCAN+rVV10": 7.77, "HSE06-D3(BJ)": 8.29}}]}, "structures": {"about": "Positions in Å of the reacting groups and the atoms that hold them, with the vacuum along +z. The slab is periodic in its plane, so two bonded atoms may be printed a cell apart. The minima and saddles are r²SCAN+rVV10's.", "the path's start": "La74 2.08 8.01 15.88; La75 -3.85 11.65 15.88; La78 -0.01 11.06 15.66; La80 -2.09 7.99 15.87; La81 3.84 11.65 15.88; O93 1.33 9.79 17.72; H96 -0.58 9.51 18.22; O101 -1.37 9.75 17.70; H104 -2.01 10.25 18.28; Mo109 2.33 10.13 19.14; O110 3.32 11.49 18.77; O111 3.31 8.77 19.47; Cl112 -3.53 11.32 18.96; Cl113 0.92 10.58 20.85", "the saddle": "La74 2.06 7.99 15.87; La75 -3.79 11.63 15.84; La78 -0.04 11.01 15.72; La80 -2.09 8.01 15.91; La81 3.90 11.57 15.77; O93 1.28 9.74 17.71; H96 -0.96 9.61 18.11; O101 -1.56 9.92 17.42; H104 -1.36 11.50 20.05; Mo109 2.09 10.01 19.24; O110 2.89 11.53 19.16; O111 3.22 8.75 19.52; Cl112 -1.98 12.63 20.11; Cl113 0.46 10.00 20.86", "the path's end": "La74 2.03 7.99 15.88; La75 -3.73 11.64 15.89; La78 -0.02 11.03 15.70; La80 -2.10 8.01 15.91; La81 3.93 11.55 15.76; O93 1.21 9.76 17.72; H96 -1.27 9.93 18.21; O101 -1.67 10.00 17.34; H104 -0.61 12.14 20.35; Mo109 2.06 10.02 19.23; O110 2.94 11.50 19.11; O111 3.11 8.71 19.53; Cl112 -1.18 13.25 19.99; Cl113 0.46 10.18 20.88"}, "notes_on_the_results": {"doubts": ["At the path's start Mo109–Cl112 parted already. No saddle was located for that, and one may lie higher.", "By the adsorbed complex, O92–H95 parted too. The equation doesn't show that, and the energies include it.", "Another proposed path, which might be lower, came to nothing in DFT. It reacted in another way first.", "At the saddle none of the step's own bonds is clearly forming or breaking: each is either well beyond a bond's length or little changed by the unstable mode, in which H104 moves most. So it's either a very loose saddle or that of another motion on the way, such as a group's turning. Values that rest on it are this path's, and a better path may lie lower.", "The path starts where O93–H96 parted already. No path up to there was converged, so a higher saddle may come first.", "The barrier counts from a well 0.35 eV below the whole adsorbed gas, in which a ligand has passed to the surface (La75–Cl112 formed). It isn't that of a direct exchange."]}, "run_times": ["search for the step's paths with the learned potential PET-MAD and D3(BJ) (113 atoms): 9,331 s on 16 vCPUs (AMD EPYC).", "first guesses at the step's saddles with the learned potential PET-MAD and D3(BJ) (113 atoms): 535 s on 16 vCPUs (AMD EPYC).", "searches for saddles and their ends with a learned potential, and not DFT, 3 runs (113 atoms): 38 to 392 s each on one shared H100.", "turning groups about their bonds, with no energies: 2 s on 4 vCPUs (AMD EPYC).", "relaxations with a learned potential, and not DFT, 2 runs (111 to 113 atoms): 34 to 44 s each on one shared H100.", "checks of the proposed structures with the learned potential PET-MAD and D3(BJ), 2 runs (113 atoms): 80 to 312 s each on 8 vCPUs (AMD EPYC, Intel Xeon).", "r²SCAN+rVV10 relaxation in our DFT code, with the learned potential PET-MAD choosing the steps, 12 runs (108 to 113 atoms): 62 to 287 s each on 16 vCPUs (AMD EPYC, Intel Xeon).", "r²SCAN+rVV10 single point in our DFT code, with a search for lower electronic states, 16 runs (108 to 113 atoms): 105 to 344 s each on 16 vCPUs (AMD EPYC, Intel Xeon).", "r²SCAN+rVV10 relaxation of a molecule in our DFT code, with the learned potential PET-MAD choosing the steps, 2 runs (2 to 5 atoms): 17 to 23 s each on 8 vCPUs (AMD EPYC).", "r²SCAN+rVV10 single point of a molecule in our DFT code, with a search for lower electronic states, 2 runs (2 to 5 atoms): 23 to 25 s each on 8 vCPUs (AMD EPYC).", "r²SCAN+rVV10 search for saddles and their ends in our DFT code, with the learned potential PET-MAD choosing the steps, 3 runs (113 atoms): 1,669 to 4,876 s each on 16 vCPUs (AMD EPYC).", "search for the lowest product with the learned potential PET-MAD and D3(BJ) (113 atoms): 573 s on 16 vCPUs (AMD EPYC).", "relaxations with the learned potential PET-MAD and D3(BJ) (111 atoms): 196 s on 16 vCPUs (AMD EPYC).", "rev-vdW-DF2 single point in our DFT code, with a search for lower electronic states, 4 runs (108 to 113 atoms): 82 to 104 s each on 16 vCPUs (AMD EPYC, Intel Xeon).", "RPBE single point in our DFT code, with a search for lower electronic states, 4 runs (108 to 113 atoms): 53 to 69 s each on 16 vCPUs (AMD EPYC).", "HSE06-D3(BJ) single point in our DFT code, with a search for lower electronic states, 4 runs (108 to 113 atoms): 14 to 18 s each on one H200.", "ωB97M-V single point in our DFT code, with a search for lower electronic states, 4 runs (108 to 113 atoms): 27 to 38 s each on one H200.", "rev-vdW-DF2 single point of a molecule in our DFT code, with a search for lower electronic states, 2 runs (2 to 5 atoms): 18 to 21 s each on 8 vCPUs (AMD EPYC, Intel Xeon).", "RPBE single point of a molecule in our DFT code, with a search for lower electronic states, 2 runs (2 to 5 atoms): 7 to 9 s each on 8 vCPUs (AMD EPYC, Intel Xeon).", "HSE06-D3(BJ) single point of a molecule in our DFT code, with a search for lower electronic states, 2 runs (2 to 5 atoms): 16 to 19 s each on 8 vCPUs (AMD EPYC, Intel Xeon).", "ωB97M-V single point of a molecule in our DFT code, with a search for lower electronic states, 2 runs (2 to 5 atoms): 39 to 54 s each on 8 vCPUs (AMD EPYC, Intel Xeon).", "rev-vdW-DF2 single points on 4 structures in our DFT code, with a search for lower electronic states (113 atoms): 328 s on 16 vCPUs (AMD EPYC).", "RPBE single points on 4 structures in our DFT code, with a search for lower electronic states (113 atoms): 239 s on 16 vCPUs (AMD EPYC).", "HSE06-D3(BJ) single points on 4 structures in our DFT code, with a search for lower electronic states (113 atoms): 57 s on one H200.", "ωB97M-V single points on 4 structures in our DFT code, with a search for lower electronic states (113 atoms): 148 s on one H200.", "r²SCAN+rVV10 force constants by finite differences in our DFT code, 7 runs (108 to 113 atoms): 628 to 1,459 s each on 16 vCPUs (AMD EPYC, Intel Xeon).", "r²SCAN+rVV10 force constants by finite differences in our DFT code, 2 runs (2 to 5 atoms): 45 to 70 s each on 8 vCPUs (AMD EPYC, Intel Xeon)."]}